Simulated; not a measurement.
{"material": "amorphous Sn₅₂Ge₃₀In₁₈ oxide", "nominal_atomic_percent": {"Ge": 10.31, "In": 6.19, "O": 65.64, "Sn": 17.87}, "how_its_cells_were_made": "The learned potential PET-MAD-S 1.6 cooled 6 melts of about 98 atoms (starting temperature 3400 to 4100 K) at 76 to 91 K/ps, with its pressure corrected to DFT's, to 45% of their starting temperature, and then to 300 K in a few ps. VASP, in r²SCAN+rVV10 without spin, then relaxed each glass's atoms and volume at 0 K. Springs kept the hot anions from pairing. So fast a quench leaves more disorder than a real glass has, and the composition may really crystallise or unmix.", "cell": "Number 1 of 6. One cell's values scatter about the glass's.", "atoms_in_the_cell": {"Ge": 10, "In": 6, "O": 65, "Sn": 18}, "structure": {"method": "A learned potential's quench, last relaxed in r²SCAN+rVV10 by our DFT code.", "cubic_cell_side_angstrom": 10.727, "positions_angstrom": {"Ge": [[8.19, 2.19, 2.27], [8.59, 9.03, 3.85], [8.63, 0.82, 8.64], [9.19, 3.93, 9.15], [4.06, 10.16, 1.58], [6.79, 4.1, 5.95], [2.02, 1.82, 10.59], [10.34, 7.85, 1.86], [0.92, 5.96, 3.66], [3.69, 4.48, 0.4]], "In": [[8.79, 1.2, 5.44], [6.24, 7.16, 5.98], [7.86, 5.52, 3.35], [0.11, 3.87, 1.61], [4.0, 3.95, 7.57], [0.84, 0.11, 2.29]], "O": [[1.35, 1.04, 3.97], [9.11, 8.04, 0.51], [2.65, 6.22, 4.04], [4.67, 2.27, 8.8], [4.06, 7.78, 7.63], [9.66, 2.23, 8.9], [3.91, 5.6, 1.73], [7.2, 8.85, 5.07], [5.33, 0.15, 0.55], [8.31, 6.22, 9.22], [9.88, 8.13, 7.55], [0.78, 8.94, 0.86], [8.93, 7.42, 3.22], [0.96, 4.11, 3.55], [1.83, 9.05, 8.17], [5.5, 4.05, 0.18], [2.13, 5.15, 7.25], [10.22, 4.5, 10.42], [1.81, 0.08, 6.41], [1.88, 4.52, 0.59], [1.77, 8.24, 5.89], [9.79, 9.66, 2.41], [4.95, 8.73, 2.41], [0.05, 6.04, 2.04], [8.32, 3.17, 6.39], [5.62, 2.77, 6.36], [8.77, 3.88, 2.13], [8.03, 5.54, 5.59], [4.57, 0.47, 3.11], [3.74, 8.83, 10.7], [7.49, 3.81, 9.36], [7.13, 6.03, 1.46], [6.41, 2.33, 1.99], [4.32, 8.66, 5.09], [1.3, 6.89, 9.36], [0.74, 7.88, 3.41], [9.17, 10.13, 9.57], [3.55, 2.6, 0.5], [7.35, 9.75, 2.72], [6.8, 1.0, 4.49], [6.72, 8.09, 7.86], [6.96, 1.19, 9.35], [2.58, 0.25, 0.75], [7.67, 0.48, 7.13], [8.52, 1.15, 0.88], [9.65, 9.89, 5.03], [4.83, 0.23, 5.95], [0.22, 2.79, 5.94], [5.38, 6.81, 10.41], [0.68, 1.92, 1.02], [2.73, 2.54, 6.57], [4.64, 10.25, 8.41], [9.28, 1.68, 3.52], [10.69, 6.0, 5.15], [6.05, 6.59, 3.87], [3.73, 3.23, 3.9], [10.24, 4.74, 7.96], [6.66, 3.84, 4.19], [5.66, 5.26, 6.78], [6.98, 8.99, 10.26], [10.16, 0.52, 7.27], [1.61, 2.94, 9.13], [2.63, 9.6, 2.68], [1.59, 0.58, 9.31], [3.48, 4.96, 9.41]], "Sn": [[9.84, 4.51, 6.05], [3.49, 9.71, 6.79], [5.26, 8.51, 9.3], [8.23, 9.9, 0.86], [1.11, 1.71, 7.55], [5.38, 6.85, 1.97], [6.85, 5.46, 10.29], [2.68, 8.17, 3.97], [5.75, 9.97, 4.19], [5.4, 2.28, 3.81], [1.98, 2.71, 4.65], [2.17, 7.07, 7.58], [8.51, 8.17, 9.01], [1.3, 4.93, 9.41], [0.19, 9.48, 6.58], [1.93, 9.4, 10.12], [5.58, 2.02, 10.67], [5.76, 1.1, 7.57]]}}, "density": {"method": "The volume that VASP's r²SCAN+rVV10 gave after the learned potential's quench.", "known_error": "It was 4% from the measured density (root mean square) in 45 oxide glasses and dense films.", "g_per_cm3": 6.18}, "thermal_conductivity": {"method": "Calculated by the harmonic theory of Allen and Feldman, in r²SCAN+rVV10 without spin, by our plane-wave PAW DFT code. That relaxed the cell's atoms again at its volume, to 0.003 eV/Å, and found its force constants by perturbation theory, at 500 eV and Γ. They were interpolated to 4×4×4 wavevectors, with the long-ranged forces of the Born charges. A mode's diffusivity sums its couplings to the others by the heat flux, and we gave that sum's delta function a Gaussian's standard deviation of 1.1 meV, which is four spacings of the lower half of the modes. The modes have Bose–Einstein statistics, and the structure is frozen at every temperature. Anharmonicity, the long free paths of sound waves, any electrons' heat and a film's interfaces are left out.", "known_error": "It usually reads low, and it failed its check on films. For about 55 bulk oxide glasses at room temperature, it gave a median 0.8 of the measured value, and 0.65 to 1.1 for eight in ten. About a quarter of those were measured as diffusivities, which we multiplied by our own heat capacities. For 19 oxide and nitride films the median was 0.8 too, but that range was 0.5 to 1.6, and it predicted the changes between one laboratory's films no better than assuming none. In–Zn and In–Ga–Zn oxides read 0.45 to 0.75, and no oxide of Hf or Zr could be checked. Other temperatures are nearly unchecked, and the cold values can be much lower still, as Si₃N₄'s was at 100 K.", "at_300_k_w_per_m_k": 0.767, "along_x_y_and_z_at_300_k_w_per_m_k": [0.807, 0.747, 0.749], "by_temperature_w_per_m_k": {"100 K": 0.416, "150 K": 0.553, "200 K": 0.649, "250 K": 0.718, "300 K": 0.767, "400 K": 0.829, "500 K": 0.864, "600 K": 0.885}}, "dielectric_response": {"method": "Perturbation theory in r²SCAN+rVV10 by our DFT code, on a shifted 2×2×2 mesh, with the ions' part from the harmonic modes at Γ. One soft mode can dominate that part in a cell.", "known_error": "These weren't themselves checked against measurements. In 356 oxide cells both constants were a median 2% above those of a method in VASP, whose static constant erred by about 25% against measured oxides. That one was 1.6 to 1.8 times too high for five of nine films with much La or Zr, and only 0.4 to 0.6 of the four highest measured constants, those of Nb₂O₅, SrTa₂O₆, LaLuO₃ and a bismuth borate.", "electronic_dielectric_constant": 4.11, "static_dielectric_constant": 14.5, "mean_born_charges_e": {"Ge": 3.75, "In": 3.52, "O": -2.02, "Sn": 4.04}}, "run_times": ["r²SCAN+rVV10 relaxation, perturbation theory with a field and Allen–Feldman sums in our DFT code (99 atoms): 577 s on 16 vCPUs (AMD EPYC)."]}